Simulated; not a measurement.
{"formula": "Rb2WO2F4", "space_group": "C2/m", "property": "band gap", "method": {"name": "HSE06, without phonons or spin–orbit coupling, but for the values that name the coupling", "program": "dft"}, "notes": ["The change that spin–orbit coupling makes to the gap is from HSE06 made self-consistent with it.", "Coordinates of k are in the reciprocal axes of the conventional cell."], "structure": {"cell": {"a": 10.599, "b": 5.892, "c": 4.818, "beta": 91.46}, "sites": [["Rb", "4i", 0.3229, 0, 0.6937], ["W", "2a", 0, 0, 0], ["O", "4i", 0.1472, 0, 0.199], ["F", "8j", 0.0668, 0.2351, 0.7684]], "relaxed_in": "r²SCAN", "starting_structure": "a calculated one from the Materials Project"}, "values": {"band_gap_eV": 4.2, "gap_type": "indirect, but nearly direct", "valence_top_at": "zone-boundary point k = (0, 0, 0.5)", "conduction_bottom_at": "Γ", "least_direct_gap_eV": 4.21, "least_direct_gap_at": "zone-boundary point k = (0, 0, 0.5)", "band_gap_with_spin_orbit_eV": 4.18, "least_direct_gap_with_spin_orbit_eV": 4.19}, "ground_state": {"method": "r²SCAN", "program": "dft", "energy_above_hull_meV_per_atom": 134, "band_gap_eV": 2.86, "band_gap_with_spin_orbit_eV": 2.85, "magnetic_order": "none"}, "notes_on_the_results": {"notes": ["The remaining notes are on the crystal's structure and ground state.", "The crystal lies 134 meV per atom above another structure of this formula, one built by analogy with a form of Rb₂MoO₂F₄, in space group Ama2."], "on_the_method": {"known_error": "In our tests on 35 oxides of early transition metals to which it gave over 4 eV, HSE06's gap was always wider than the measured one, mostly an edge of absorption, by 1.0 eV on average."}}, "run_times": {"this_property": ["HSE06 single point with band energies, 2 runs (9 atoms): 5 s (30 k-points, bands at 2 k-points) and 6 s (64 k-points, bands at 1 k-point) on 16 vCPUs (AMD EPYC).", "HSE06+SOC single point with band energies (9 atoms, 30 k-points, bands at 2 k-points): 21 s on 16 vCPUs (AMD EPYC).", "Together these used 8.5 vCPU-minutes."]}}